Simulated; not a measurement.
{"formula": "Zn3MnSe4", "space_group": "I-42m", "property": "quasiparticle band gap", "method": {"name": "G₀W₀ from r²SCAN, without phonons or spin–orbit coupling, but for the values that name the coupling", "program": "VASP 6.6.1", "known_error": "In our tests on 16 magnetic insulators of 3d metals, G₀W₀ from r²SCAN missed the measured gap, mostly an optical one, by 0.35 eV on average and by 1.1 at worst, and was usually too narrow."}, "notes": ["Whether the gap is direct is judged in the zone of the magnetic cell, which is twice as large as the crystal's primitive cell and folds its bands.", "Excitations within a partly filled d shell can absorb light far below this gap.", "VASP gives the quasiparticle levels, in the ground state's magnetic order, and our own scripts extrapolate them in k-points and basis and interpolate them between k-points.", "The remaining notes are on the crystal's structure and ground state.", "r²SCAN can choose the wrong magnetic order, or give one to a crystal that really has none."], "caution": "Some of these results are doubtful; see the notes after them.", "values": {"band_gap_eV": 2.68, "gap_type": "direct, or nearly so", "least_direct_gap_eV": 2.68, "numerical_error_eV": 0.17, "band_gap_with_spin_orbit_eV": 2.6, "band_gap_in_r²SCAN_eV": 1.88, "quasiparticle_weight_at_valence_top": 0.76, "quasiparticle_weight_at_conduction_bottom": 0.8}, "structure": {"cell": {"a": 5.72, "c": 11.429}, "sites": [["Zn", "2a", 0, 0, 0], ["Zn", "4d", 0, 0.5, 0.25], ["Mn", "2b", 0, 0, 0.5], ["Se", "8i", 0.2444, 0.2444, 0.1273]], "relaxed_in": "r²SCAN", "starting_structure": "a guess, made by putting other elements into another crystal's structure, and relaxing or resizing it with learned potentials"}, "ground_state": {"method": "r²SCAN", "program": "our DFT code", "energy_above_hull_meV_per_atom": 12, "band_gap_eV": 1.86, "magnetic_order": "antiferromagnetic"}, "notes_on_the_results": {"notes": ["Other k-points, in another valley or along a flat band, lie so near an edge in energy that whether the gap is direct is too close to tell.", "By their charge within the atoms' spheres, the states at the top are 44% Se p and 17% Mn d, and those at the bottom 31% Se s and 16% Zn s. At the k-points that were calculated, the lowest empty level with 35% or more of its charge in d orbitals lies 1.15 eV above the bottom. It has 38% in them, with most on Mn. In r²SCAN that margin is 0.54 eV. In these runs r²SCAN's own gap is 1.88 eV. The electrons' permittivity ε∞, in the RPA on r²SCAN's orbitals, is 6.6 on the finest mesh, and 7.9 on the one before. The quasiparticles' weights Z are 0.76 at the top and 0.80 at the bottom.", "Convergence: meshes of 3 and 8 k-points, with the screening and the empty bands cut off at 100 eV, put the two edge states 2.63 eV apart. Extrapolating the mesh changes that by +0.03 eV, and extrapolating the basis by +0.03 eV. These steps are numerical, and only their sum is G₀W₀'s gap. The basis's effect was found on a coarse mesh, in the chemical cell with parallel spins, with cutoffs of up to 320 eV, and carried to these states by a fit on their orbitals. The gap's numerical error is about ±0.17 eV, mostly from the basis.", "With spin–orbit coupling and the spins along c, the gap is 2.60 eV and the lowest empty d level lies 1.15 eV above the bottom. The shifts are those of like states in self-consistent r²SCAN+U, at the edges' k-points and others near them in energy. That run has a U of 4 eV, starts from the collinear filling of the d orbitals, and tries no other."]}, "run_times": {"this_property": ["Our DFT code, r²SCAN single point with band energies (16 atoms, 128 k-points, bands at 1 k-point, spin-polarised): 21 s on 16 vCPUs (AMD EPYC)."]}}